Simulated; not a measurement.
{"formula": "BaSrPb2O6", "space_group": "Pmc2_1", "property": "Bader charges", "method": {"name": "r²SCAN, with Bader's analysis of the density", "program": "our DFT code", "known_error": "In our tests on over 100 crystals, our DFT code's and VASP's mean charges of an element differed by 0.01 e in the median, and by about 0.3 e at most, in perchlorates, where our DFT code's match a calculation with all the electrons."}, "notes": ["A Bader charge is not an oxidation state: in a salt it's usually smaller, and in an alloy it also counts how the atoms share the space.", "Our own script averages the atoms' charges, and gives any maximum of the density on a bond between two like atoms of a non-metal or metalloid to those atoms.", "The values leave out spin–orbit coupling."], "values": {"mean_charges_e": {"Ba": 1.59, "Sr": 1.64, "Pb": 2.1, "O": -1.24}, "mean_basin_volumes_Å3": {"Ba": 22.8, "Sr": 16.9, "Pb": 13.6, "O": 14.4}}, "structure": {"cell": {"a": 8.487, "b": 5.986, "c": 6.029}, "sites": [["Ba", "2a", 0, 0.2421, 0], ["Sr", "2b", 0.5, 0.2564, 0.0709], ["Pb", "4c", 0.2552, 0.2496, 0.5296], ["O", "2a", 0, 0.3142, 0.5371], ["O", "2b", 0.5, 0.1593, 0.4929], ["O", "4c", 0.2187, 0.0413, 0.2378], ["O", "4c", 0.3015, 0.4614, 0.8154]], "relaxed_in": "r²SCAN", "starting_structure": "a calculated one from the Materials Project"}, "ground_state": {"method": "r²SCAN", "program": "our DFT code", "energy_above_hull_meV_per_atom": 9, "magnetic_order": "none"}, "notes_on_the_results": {"notes": ["The remaining notes are on the crystal's structure and ground state.", "At its size, the gap in r²SCAN is typically 20 to 40% too narrow, by our tests, and can be under half the real one."]}, "run_times": {"this_property": ["Our DFT code, r²SCAN single point with Bader charges (20 atoms, 144 k-points): 1.8 min on 4 vCPUs (Intel Xeon)."]}}